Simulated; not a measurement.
{"formula": "RaW(PO4)2", "space_group": "C2/m", "property": "effective masses", "method": {"name": "r²SCAN+U without spin–orbit coupling or phonons, as the bare bands' conductivity masses, averaged over each edge's carriers at 300 K", "program": "The DFT code and BoltzTraP2 26.3.1"}, "notes": ["A carrier's mass is the harmonic mean over directions.", "The distance to the next band is the least at one k-point, among the states within 0.1 eV of the edge.", "The masses are averaged over magnetic domains.", "Spin–orbit coupling on its heavy atoms can change the masses markedly.", "The moments are held in their order, which a real crystal may have lost at 300 K. Another order, even of nearly the same energy, can halve or double a heavy mass.", "Values are capped at 50 mₑ. A heavier mass is only rough, and the interpolation's noise can make it far too light.", "These masses can depend strongly on the U, and with the same U two codes differed by a quarter in one of our tests. Real carriers in such a crystal may hop as small polarons, which are left out.", "The remaining notes are on the crystal's structure and ground state.", "Nearly all the compounds of Ra from which the hull is built are copies of like elements' compounds, so a missing competing phase is likelier than usual.", "The gap in r²SCAN+U may be too narrow, but a U on Mo or W can also open a gap in a crystal that is really a metal.", "The magnetic orders were compared without spin–orbit coupling, which is strong on W, and can change which is lowest.", "r²SCAN+U can choose the wrong magnetic order, or give one to a crystal that really has none."], "caution": "Some of these results are doubtful; see the notes after them.", "structure": {"cell": {"a": 8.278, "b": 5.329, "c": 8.038, "beta": 95.18}, "sites": [["Ra", "2a", 0, 0, 0], ["W", "2c", 0, 0, 0.5], ["P", "4i", 0.3718, 0, 0.7057], ["O", "4i", 0.2362, 0, 0.5611], ["O", "4i", 0.3159, 0, 0.8798], ["O", "8j", 0.0237, 0.2629, 0.3156]], "relaxed_in": "r²SCAN+U (U = 3 eV on W)", "starting_structure": "a guess, made by putting other elements into a structure that a learned potential had relaxed, and scaling its cell"}, "values": {"electron_mass_mₑ": 11, "electron_masses_by_direction_mₑ": {"along a": 5.1, "along b": 12, "normal to the ab plane": "over 50"}, "electron_density_of_states_mass_mₑ": 11, "effective_density_of_conduction_states_at_300_K_per_cm3": 9.7e+20, "distance_to_the_next_conduction_band_of_its_spin_eV": 0.98, "hole_mass_mₑ": 9.3, "hole_masses_by_direction_mₑ": {"at 3° from the normal to the bc plane": 6.0, "along b": 8.0, "at 3° from c": 33}, "hole_density_of_states_mass_mₑ": 6.9, "effective_density_of_valence_states_at_300_K_per_cm3": 4.5e+20, "distance_to_the_next_valence_band_of_its_spin_eV": 0.39}, "ground_state": {"method": "r²SCAN+U", "program": "dft", "energy_above_hull_meV_per_atom": 0, "magnetic_order": "antiferromagnetic"}, "notes_on_the_results": {"notes": ["Electrons: 5.14 mₑ along a, 12.5 along b and 850 normal to the ab plane, with a harmonic mean of 10.9. Their density-of-states mass, with all bands and valleys, is 11.4 mₑ. At the edge's own wavevector, the next band of its spin lies 1.01 eV higher. Among the states within 0.1 eV of the edge, that vertical distance falls to about 0.98 eV.", "The magnetic cell is twice as large as the crystal's primitive cell. That folds the bands, so the next band can be the same one, brought from another wavevector.", "The remaining notes are on the crystal's structure and ground state.", "The lowest calculated mixture of competing phases rests on the fitted energy of W, with which that metal's compounds are usually off by 0.1 eV for each of its atoms, and seldom by over 0.3. Alloys and other metal-rich compounds of W are left out in r²SCAN+U, and one of them might lower the mixture."], "on_the_method": {"known_error": "We have no test on magnets or on bands as narrow as its electrons' and holes', whose masses depend strongly on the functional and the U, and whose real carriers often hop as small polarons."}}, "run_times": {"this_property": ["r²SCAN+U single point with band energies, 4 runs (24 atoms, 120 k-points, spin-polarised): from 2.8 min (bands at 101 k-points) to 4.8 min (bands at 320 k-points) on 16 vCPUs (Intel Xeon), summing to 14 min.", "BoltzTraP2, band interpolation and Boltzmann transport (24 atoms, 6 bands, 266 irreducible k-points): 4 s on 4 vCPUs (AMD EPYC).", "Together these used 3.8 vCPU-hours."]}}